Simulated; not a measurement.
{"formula": "Co2Ga3", "space_group": "P-3m1", "property": "magnetic moments under pressure", "method": {"name": "r²SCAN, from cells of slightly less and more volume with the shape and atoms relaxed, at 0 K", "program": "dft", "known_error": "In our tests of r²SCAN on three strongly magnetic metals, the net moment's fall with pressure was within 12% of the measured one in two of them, but three times too small in YFe₂, and in 29 crystals whose d ln m/d ln V was 1 or more, another meta-GGA found no magnetic order in half, and typically differed by a factor of two in the rest."}, "notes": ["The remaining notes are on the crystal's structure and ground state.", "r²SCAN puts the magnetic metals Cr, Fe and Co too low in energy beside many of their compounds, so one that has been made can seem unstable, most of all where that element is among its competing phases.", "r²SCAN can give a metal moments that are too large, or that the real one lacks, and can choose the wrong order."], "caution": "The crystal's structure or ground state is in some doubt; see the notes after the results.", "structure": {"cell": {"a": 4.003, "c": 4.856}, "sites": [["Co", "2d", "1/3", "2/3", 0.1361], ["Ga", "1a", 0, 0, 0], ["Ga", "2d", "1/3", "2/3", 0.6363]], "relaxed_in": "r²SCAN", "starting_structure": "a calculated one from the Alexandria database"}, "values": {"log_moment_slope_with_log_volume": 5.57, "hydrostatic_bulk_modulus_GPa": 139}, "ground_state": {"method": "r²SCAN", "program": "dft", "energy_above_hull_meV_per_atom": 33, "magnetic_order": "ferromagnetic", "kind_of_order_is_decided_in_this_method": false}, "notes_on_the_results": {"notes": ["With 2% less and more volume (steps of 0.02 in ln V), and the shape and atoms relaxed, in the same magnetic order, the pressure changes by +2.88 and −2.67 GPa, which is a bulk modulus of 139 GPa. Each 1% of volume changes a by 0.36% and c by 0.28%.", "The integral of the spin density's size, which is 0.32 μB per atom, changes by −12.83% when squeezed and by +9.44% when stretched, so d ln m/d ln V is 5.57. The net moment changes by −0.157 and +0.106 μB per formula unit.", "The remaining notes are on the crystal's structure and ground state.", "The magnetic order is undecided, since the lowest states are too close to rank with confidence."]}, "run_times": {"this_property": ["r²SCAN relaxation in a fixed cell, 5 runs (5 atoms, 1,470 k-points, spin-polarised): from 13 s to 16 s (both of those: 3 steps) on 16 vCPUs (AMD EPYC), summing to 72 s."]}}